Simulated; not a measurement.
{"material": "Hf0.5Zr0.5O2 with Sr on 6.25% of the cation sites and compensating vacancies on 3.12% of the O sites, as a (001) film at -2% biaxial strain", "series": ["Hf0.5Zr0.5O2 with n Sr on cation sites and n anion vacancies, in a cell of 32 formula units, as a (001) film at -2% strain: the number n changes", "Hf0.5Zr0.5O2 with 2 Sr on cation sites and 2 anion vacancies, in a cell of 32 formula units, as a (001) film: the strain changes", "Fluorite oxides with 2 Sr on cation sites and 2 anion vacancies, in a cell of 32 formula units, as a (001) film at -2% strain: the host changes", "Hf0.5Zr0.5O2 with 2 X on cation sites and 2 anion vacancies, in a cell of 32 formula units, as a (001) film at -2% strain: the element X changes"], "method": "Plane-wave PAW DFT in our DFT code, with static nuclei, in a neutral periodic cell of 32 formula units, Hf15Zr15Sr2O62. Structures were searched with the learned potential PET-MAD, which also proposed the steps, and relaxed on r²SCAN+rVV10's forces at the k-point (¼, ¼, ¼). Values in r²SCAN, PBEsol and LDA are each relaxed again in that functional, on its own lattice, and HSE06's are single points on the r²SCAN+rVV10 structures. Energies, gaps and charges are taken on four k-points that include Γ, after a search for lower electronic states, which also tries spin in the main method, and in the others if the gap is narrow. A gap is between the last filled and the first empty level there, a defect's included. The smooth cutoff is centred at 570 eV, or 510 eV in HSE06. The film is a bulk cell with no surfaces, whose plane is held at this strain from the same composition's stress-free polar phase (positive is tensile). It can stretch and shear out of that plane. The polar phase's long axis is a, its polar and spacer layers alternate along b, and its polar axis is c. Space groups are those of the pure oxides. Each phase was tested for a plateau by relaxing its atoms further, towards 0.001 eV/Å, and then its cell if they moved, and any fall of over 0.5 meV per formula unit was kept. The cations are in one fixed quasi-random arrangement. Coordinations are Hoppe's effective ones, with their weighted bond lengths. PET-MAD tried each compensating vacancy or guest anion on each site in turn, separately in each stress-free phase. With several such vacancies that reaches only a few of their arrangements, so a phase's lowest one may lie several to tens of meV per formula unit under the one that is given. The search for the tetragonal phase leans against forms in which Hf and Zr lose their eighth bond, and of two searches for a sevenfold phase, one that keeps it whole is preferred to one that half collapses. Each rival phase is clamped to the same plane, in the lowest of the orientations that fit it best. The polar phase has the film's named orientation, and is listed again in its own lowest one, which is the fair match for its rivals. Lattices are in the first one's axes. The orientations that are tried follow the pure phase's shape and symmetry, so with dopants or vacancies an untried one can lie lower. The other methods keep the main one's orientations, which needn't be their lowest, as the functionals differ in how far they favour a denser one. A phase that wasn't found may last in an orientation that fits less well. Two cells' levels are lined up by the mean electrostatic potential at their O atoms. There is no vibrational, surface or interface energy.", "known_errors": ["The checks against measurements give mean differences, for r²SCAN+rVV10 unless another method is named. Our marks were set beforehand. A value's is in brackets, and changes between compositions or stresses have to be within 50% of their size, with 80% going the right way.", "The polar phase's lattice constants, against measured ones of HfO2 with Ce, Y or Zr and of ZrO2: 0.6% off on 16 values (mark 1%). This met our marks.", "The HSE06 gap, against a film of Hf0.5Zr0.5O2: 6% too high on 1 value (mark 10%). This met our marks.", "The tetragonal phase's energy over the monoclinic's at 0 K, against the heats of that change in hot HfO2 and ZrO2: 28% too high on 2 values (mark 30%); the change is 98% off. This missed our marks.", "Whether the dopants with which one lab found a high remanent polarisation (Y, La, Sr, Ba, Nd, Sm and Er) favour polar over monoclinic HfO2, at 6.25%, more than those with a low one (Al, Ga, In, Mg, Co and Ni): 42 of 42 pairs go the right way. This met our marks. The order within either group wasn't tested.", "Which way HfO2's phases move with more Y, Sr, Ba, Mg or Ce, against experiment: 5 of 6 go the right way. This met our marks. The wrong one is Mg's.", "Other dopants weren't checked, nor the effects of vacancies or strain.", "VASP's r²SCAN+rVV10 differs by 6% on 23 energies (of 36 meV per formula unit on average).", "In undoped crystals, on 33 energies (of 47 meV per formula unit on average), the differences from the RPA are 6% for r²SCAN+rVV10, 33% for r²SCAN, 13% for PBEsol, 35% for LDA and 50% for HSE06.", "A doped cell's stress-free phases are searched twice, the second time harder. So a lower form may remain.", "Another quasi-random arrangement of the dopants changed 84 energies between phases by 24% on average, and 28 meV per formula unit at most."], "doubts": ["Some of these results are doubtful; see the notes after them."], "energy_over_the_polar_phase_meV_per_formula_unit": {"monoclinic (P2₁/c)": {"r²SCAN+rVV10": -6.3, "r²SCAN": -19.2, "PBEsol": -19.2, "LDA": -6.9, "HSE06": -25.8, "methods_agree_on_the_sign": "yes"}, "antipolar orthorhombic (Pbca)": {"r²SCAN+rVV10": -52.7, "r²SCAN": -48.7, "PBEsol": -47.8, "LDA": -51.0, "HSE06": -50.8, "methods_agree_on_the_sign": "yes"}, "tetragonal (P4₂/nmc)": {"r²SCAN+rVV10": -20.0, "r²SCAN": -17.9, "PBEsol": -22.7, "LDA": -32.4, "HSE06": -24.6, "methods_agree_on_the_sign": "yes"}, "best-oriented polar": {"r²SCAN+rVV10": -23.7, "r²SCAN": -23.1, "PBEsol": -22.9, "LDA": -24.1, "HSE06": -27.3, "methods_agree_on_the_sign": "yes"}}, "lowest_of_these": {"r²SCAN+rVV10": "antipolar", "r²SCAN": "antipolar", "PBEsol": "antipolar", "LDA": "antipolar", "HSE06": "antipolar"}, "changes": {"from": "Hf0.5Zr0.5O2 with Sr on 6.25% of the cation sites and compensating vacancies on 3.12% of the O sites, as a (001) film at 0% biaxial strain", "the monoclinic (P2₁/c) phase's energy over that of the polar phase in the film's named orientation, in meV per formula unit": {"r²SCAN+rVV10": 4.7, "r²SCAN": 4.2, "PBEsol": 6.3, "LDA": 7.4, "HSE06": 5.6, "methods_agree_on_the_sign": "yes"}, "the antipolar orthorhombic (Pbca) phase's energy over that of the polar phase in the film's named orientation, in meV per formula unit": {"r²SCAN+rVV10": -31.2, "r²SCAN": -30.3, "PBEsol": -30.0, "LDA": -31.7, "HSE06": -34.4, "methods_agree_on_the_sign": "yes"}, "the tetragonal (P4₂/nmc) phase's energy over that of the polar phase in the film's named orientation, in meV per formula unit": {"r²SCAN+rVV10": -14.5, "r²SCAN": -13.8, "PBEsol": -15.2, "LDA": -17.2, "HSE06": -16.8, "methods_agree_on_the_sign": "yes", "note": "In the other case the tetragonal cell has lost many of its eighth bonds."}, "the best-oriented polar phase's energy over that of the polar phase in the film's named orientation, in meV per formula unit": {"r²SCAN+rVV10": -23.7, "r²SCAN": -23.1, "PBEsol": -22.9, "LDA": -24.1, "HSE06": -27.3, "methods_agree_on_the_sign": "yes"}, "the polar phase's gap, in eV": {"r²SCAN+rVV10": 0.11, "r²SCAN": 0.1, "PBEsol": 0.08, "LDA": 0.07, "HSE06": 0.11, "methods_agree_on_the_sign": "yes"}, "the polar phase's last filled and first empty levels, in eV": {"HSE06": [0.01, 0.12]}}, "phases": {"polar orthorhombic (Pca2₁)": {"search": "PET-MAD relaxed 17 starts, of which 17 kept this phase, and r²SCAN+rVV10 refined 1.", "r²SCAN+rVV10": {"a_b_c_A": [5.169, 4.945, 5.183], "angles_deg": [89.9, 90.1, 90.0], "volume_per_cation_site_A3": 33.12, "by_element": {"Sr": {"coordination": 6.0, "bond_A": 2.437, "bader_charge_e": 1.59}, "Hf": {"coordination": 6.6, "bond_A": 2.111, "bader_charge_e": 2.71}, "Zr": {"coordination": 6.5, "bond_A": 2.124, "bader_charge_e": 2.67}, "O": {"coordination": 3.3, "bond_A": 2.119, "bader_charge_e": -1.35}}, "mean_anion_shifts_from_fluorite_A": {"tetragonal_along_a": 0.334, "polar_along_c": 0.294, "antipolar_along_c": 0.297}, "mean_stress_in_the_plane_GPa": -8.8, "rms_shift_from_the_pure_phase_A": 0.17}, "r²SCAN": {"a_b_c_A": [5.184, 4.957, 5.197], "angles_deg": [89.9, 90.1, 90.0]}, "PBEsol": {"a_b_c_A": [5.16, 4.939, 5.178], "angles_deg": [89.9, 90.1, 90.0]}, "LDA": {"a_b_c_A": [5.115, 4.902, 5.138], "angles_deg": [89.9, 90.1, 90.0]}, "gap_eV": {"r²SCAN+rVV10": 4.12, "r²SCAN": 4.16, "PBEsol": 3.63, "LDA": 3.59, "HSE06": 5.22}, "lowest_sites_found": [{"what": "anion vacancy", "bonded_sites": ["Hf", "Sr", "Zr"], "nearest_dopant_A": 2.0, "nearest_vacancy_A": 6.8}, {"what": "anion vacancy", "bonded_sites": ["Hf", "Sr", "Zr"], "nearest_dopant_A": 2.0, "nearest_vacancy_A": 6.8}]}, "monoclinic (P2₁/c)": {"search": "PET-MAD relaxed 18 starts, of which 18 kept this phase, and r²SCAN+rVV10 refined 2.", "r²SCAN+rVV10": {"a_b_c_A": [5.169, 4.945, 5.363], "angles_deg": [97.4, 90.0, 90.0], "volume_per_cation_site_A3": 33.98, "by_element": {"Sr": {"coordination": 5.3, "bond_A": 2.403, "bader_charge_e": 1.59}, "Hf": {"coordination": 6.5, "bond_A": 2.105, "bader_charge_e": 2.71}, "Zr": {"coordination": 6.4, "bond_A": 2.117, "bader_charge_e": 2.67}, "O": {"coordination": 3.3, "bond_A": 2.114, "bader_charge_e": -1.35}}, "mean_stress_in_the_plane_GPa": -8.5}, "r²SCAN": {"a_b_c_A": [5.184, 4.957, 5.396], "angles_deg": [97.6, 90.0, 90.0]}, "PBEsol": {"a_b_c_A": [5.16, 4.939, 5.374], "angles_deg": [97.7, 90.0, 90.0]}, "LDA": {"a_b_c_A": [5.115, 4.902, 5.321], "angles_deg": [97.7, 90.0, 90.0]}, "gap_eV": {"r²SCAN+rVV10": 4.32, "r²SCAN": 4.34, "PBEsol": 3.8, "LDA": 3.76, "HSE06": 5.4}, "last_filled_and_first_empty_levels'_shifts_from_the_polar_phase_eV": {"HSE06": [-0.06, 0.12]}, "lowest_sites_found": [{"what": "anion vacancy", "bonded_sites": ["Hf", "Sr", "Zr"], "nearest_dopant_A": 2.0, "nearest_vacancy_A": 7.3}, {"what": "anion vacancy", "bonded_sites": ["Hf", "Sr", "Zr"], "nearest_dopant_A": 2.0, "nearest_vacancy_A": 7.3}]}, "antipolar orthorhombic (Pbca)": {"search": "PET-MAD relaxed 17 starts, of which 17 kept this phase, and r²SCAN+rVV10 refined 1.", "r²SCAN+rVV10": {"a_b_c_A": [5.169, 4.945, 5.279], "angles_deg": [90.0, 89.8, 90.0], "volume_per_cation_site_A3": 33.73, "by_element": {"Sr": {"coordination": 5.9, "bond_A": 2.463, "bader_charge_e": 1.6}, "Hf": {"coordination": 6.6, "bond_A": 2.123, "bader_charge_e": 2.72}, "Zr": {"coordination": 6.5, "bond_A": 2.142, "bader_charge_e": 2.68}, "O": {"coordination": 3.3, "bond_A": 2.134, "bader_charge_e": -1.36}}, "mean_stress_in_the_plane_GPa": -0.2}, "r²SCAN": {"a_b_c_A": [5.184, 4.957, 5.291], "angles_deg": [90.0, 89.8, 90.0]}, "PBEsol": {"a_b_c_A": [5.16, 4.939, 5.273], "angles_deg": [90.0, 89.8, 90.0]}, "LDA": {"a_b_c_A": [5.115, 4.902, 5.231], "angles_deg": [90.0, 89.9, 90.0]}, "gap_eV": {"r²SCAN+rVV10": 4.39, "r²SCAN": 4.4, "PBEsol": 3.86, "LDA": 3.85, "HSE06": 5.51}, "last_filled_and_first_empty_levels'_shifts_from_the_polar_phase_eV": {"HSE06": [-0.13, 0.15]}, "lowest_sites_found": [{"what": "anion vacancy", "bonded_sites": ["Hf", "Sr", "Zr"], "nearest_dopant_A": 2.0, "nearest_vacancy_A": 6.5}, {"what": "anion vacancy", "bonded_sites": ["Hf", "Hf", "Sr"], "nearest_dopant_A": 2.0, "nearest_vacancy_A": 6.5}]}, "tetragonal (P4₂/nmc)": {"search": "PET-MAD relaxed 18 starts, of which 18 kept this phase, and r²SCAN+rVV10 refined 2.", "r²SCAN+rVV10": {"a_b_c_A": [5.169, 4.945, 5.216], "angles_deg": [89.5, 89.4, 90.0], "volume_per_cation_site_A3": 33.32, "by_element": {"Sr": {"coordination": 6.9, "bond_A": 2.468, "bader_charge_e": 1.6}, "Hf": {"coordination": 6.6, "bond_A": 2.12, "bader_charge_e": 2.72}, "Zr": {"coordination": 6.7, "bond_A": 2.144, "bader_charge_e": 2.69}, "O": {"coordination": 3.4, "bond_A": 2.138, "bader_charge_e": -1.36}}, "mean_stress_in_the_plane_GPa": -5.5, "rms_shift_from_the_pure_phase_A": 0.38, "share_of_Hf_and_Zr_with_eight_bonds_of_those_that_vacancies_allow": 0.36}, "r²SCAN": {"a_b_c_A": [5.184, 4.957, 5.233], "angles_deg": [89.4, 89.4, 90.0]}, "PBEsol": {"a_b_c_A": [5.16, 4.939, 5.207], "angles_deg": [89.4, 89.5, 90.0]}, "LDA": {"a_b_c_A": [5.115, 4.902, 5.157], "angles_deg": [89.5, 89.7, 90.0]}, "gap_eV": {"r²SCAN+rVV10": 4.35, "r²SCAN": 4.36, "PBEsol": 3.85, "LDA": 3.84, "HSE06": 5.51}, "last_filled_and_first_empty_levels'_shifts_from_the_polar_phase_eV": {"HSE06": [0.02, 0.31]}, "lowest_sites_found": [{"what": "anion vacancy", "bonded_sites": ["Hf", "Hf", "Sr", "Zr"], "nearest_dopant_A": 2.1, "nearest_vacancy_A": 3.3}, {"what": "anion vacancy", "bonded_sites": ["Hf", "Sr", "Zr", "Zr"], "nearest_dopant_A": 2.1, "nearest_vacancy_A": 3.3}]}, "best-oriented polar": {"search": "PET-MAD relaxed 17 starts, of which 17 kept this phase, and r²SCAN+rVV10 refined 1.", "r²SCAN+rVV10": {"a_b_c_A": [5.169, 4.945, 5.299], "volume_per_cation_site_A3": 33.86, "by_element": {"Sr": {"coordination": 6.1, "bond_A": 2.453, "bader_charge_e": 1.6}, "Hf": {"coordination": 6.6, "bond_A": 2.123, "bader_charge_e": 2.72}, "Zr": {"coordination": 6.4, "bond_A": 2.135, "bader_charge_e": 2.67}, "O": {"coordination": 3.3, "bond_A": 2.131, "bader_charge_e": -1.36}}, "mean_stress_in_the_plane_GPa": -1.3}, "r²SCAN": {"a_b_c_A": [5.184, 4.957, 5.314]}, "PBEsol": {"a_b_c_A": [5.16, 4.939, 5.291]}, "LDA": {"a_b_c_A": [5.115, 4.902, 5.245]}, "gap_eV": {"r²SCAN+rVV10": 4.08, "r²SCAN": 4.12, "PBEsol": 3.6, "LDA": 3.56, "HSE06": 5.18}, "last_filled_and_first_empty_levels'_shifts_from_the_polar_phase_eV": {"HSE06": [-0.04, -0.08]}}, "non-polar orthorhombic (Pbcn)": {"not_found": "It wasn't found without stress, so it wasn't tried as a film."}}, "r²SCAN+rVV10_structure_of_the_polar_phase": {"cell_A": [[10.338, 0.0, 0.0], [0.0, 9.889, 0.0], [-0.021, 0.014, 10.365]], "fractional_positions": {"Sr": "0.0001 0.9815 0.0050; 0.2523 0.4823 0.2504", "Hf": "0.0193 0.0138 0.4953; 0.9808 0.2430 0.7494; 0.0188 0.5118 0.4993; 0.9883 0.7395 0.2575; 0.2671 0.2406 0.5070; 0.2689 0.7427 0.4965; 0.5012 0.2355 0.2607; 0.4853 0.2418 0.7523; 0.5075 0.5099 0.9968; 0.5148 0.5151 0.4983; 0.4790 0.7446 0.2493; 0.7358 0.0144 0.7484; 0.7666 0.2443 0.9991; 0.7704 0.2430 0.5015; 0.7465 0.7362 0.0120", "Zr": "0.9823 0.2464 0.2479; 0.0134 0.5197 0.0032; 0.9887 0.7358 0.7319; 0.2344 0.0190 0.2555; 0.2322 0.0089 0.7450; 0.2560 0.2331 0.9817; 0.2327 0.5101 0.7472; 0.2669 0.7439 0.9961; 0.5159 0.0135 0.0036; 0.5188 0.0096 0.5021; 0.4838 0.7425 0.7484; 0.7432 0.0116 0.2467; 0.7313 0.5114 0.2549; 0.7328 0.5099 0.7543; 0.7648 0.7444 0.5026", "O": "0.1409 0.1622 0.1311; 0.1235 0.1623 0.3775; 0.1270 0.1505 0.6226; 0.1211 0.1558 0.8646; 0.0474 0.4185 0.1770; 0.1839 0.4147 0.4685; 0.0590 0.4209 0.6938; 0.1889 0.4215 0.9511; 0.1129 0.6810 0.1119; 0.1208 0.6509 0.3776; 0.1327 0.6506 0.6199; 0.1160 0.6495 0.8673; 0.0639 0.9252 0.2329; 0.1943 0.9255 0.4502; 0.0599 0.9164 0.6851; 0.1939 0.9074 0.9158; 0.3843 0.1388 0.1267; 0.3758 0.1107 0.3753; 0.3848 0.1078 0.6248; 0.3712 0.0995 0.8723; 0.4239 0.3493 0.4180; 0.3138 0.3340 0.6918; 0.4298 0.3398 0.9294; 0.3855 0.6204 0.1159; 0.3789 0.6168 0.3801; 0.3796 0.6030 0.6236; 0.3672 0.6061 0.8708; 0.3224 0.8588 0.1713; 0.4340 0.8491 0.4238; 0.3192 0.8395 0.6765; 0.4465 0.8417 0.9293; 0.6342 0.1473 0.1273; 0.6272 0.1460 0.3787; 0.6328 0.1522 0.6271; 0.6164 0.1471 0.8787; 0.5330 0.4129 0.1797; 0.6753 0.4082 0.4292; 0.5644 0.4146 0.6835; 0.6809 0.4170 0.9349; 0.6246 0.6419 0.1307; 0.6187 0.6518 0.3769; 0.6313 0.6464 0.6273; 0.6145 0.6469 0.8780; 0.5763 0.9087 0.1768; 0.6883 0.9131 0.4282; 0.5692 0.9130 0.6794; 0.7051 0.9160 0.9326; 0.8761 0.1202 0.1293; 0.8726 0.1054 0.3769; 0.8815 0.1050 0.6219; 0.8609 0.1196 0.8666; 0.7998 0.3428 0.1827; 0.9300 0.3456 0.4299; 0.8127 0.3429 0.6769; 0.9253 0.3564 0.9227; 0.8702 0.6059 0.1267; 0.8672 0.6075 0.3747; 0.8796 0.6005 0.6248; 0.8702 0.6481 0.8819; 0.8325 0.8495 0.1620; 0.9370 0.8357 0.4462; 0.8168 0.8411 0.6875"}}, "notes_on_the_results": {"doubts": ["The cell that is listed as tetragonal is so only on average. It has distorted with the cell's own period, and only 36% of the Hf and Zr that could have eight bonds keep them. An undistorted tetragonal phase would lie higher."]}, "run_times": ["one phase's search with PET-MAD, and its r²SCAN+rVV10 relaxations in our DFT code, 4 runs (94 atoms): 1,216 to 1,786 s each on 4 vCPUs (AMD EPYC).", "one phase's search with PET-MAD, and its r²SCAN+rVV10 relaxations in our DFT code, 6 runs (94 atoms): 1,747 to 6,444 s each on 8 vCPUs (AMD EPYC, Intel Xeon).", "tighter r²SCAN+rVV10 relaxations of the phases in our DFT code, 6 runs (94 atoms): 77 to 94 s each on 8 vCPUs (AMD EPYC, AMD EPYC 9755, Intel Xeon 6975P-C).", "one phase's r²SCAN+rVV10 relaxations in our DFT code as a clamped film, with starts and steps from PET-MAD, 5 runs (94 atoms): 129 to 412 s each on 8 vCPUs (AMD EPYC, AMD EPYC 9755, Intel Xeon).", "r²SCAN+rVV10 single points in our DFT code, with a search for lower electronic states and Bader charges (94 atoms): 2,287 s on 8 vCPUs (AMD EPYC 9755).", "the phases, bands and saddle relaxed again in r²SCAN, in our DFT code, with steps from PET-MAD (94 atoms): 4,335 s on 8 vCPUs (AMD EPYC 9755).", "tighter r²SCAN relaxations of the phases in our DFT code (94 atoms): 424 s on 8 vCPUs (AMD EPYC 9755).", "r²SCAN single points in our DFT code, with a search for lower electronic states (94 atoms): 891 s on 8 vCPUs (AMD EPYC 9755).", "the phases, bands and saddle relaxed again in PBEsol, in our DFT code, with steps from PET-MAD (94 atoms): 4,419 s on 8 vCPUs (AMD EPYC 9755).", "tighter PBEsol relaxations of the phases in our DFT code (94 atoms): 268 s on 8 vCPUs (AMD EPYC 9755).", "PBEsol single points in our DFT code, with a search for lower electronic states (94 atoms): 210 s on 8 vCPUs (AMD EPYC 9755).", "the phases, bands and saddle relaxed again in LDA, in our DFT code, with steps from PET-MAD (94 atoms): 2,094 s on 8 vCPUs (AMD EPYC 9755).", "tighter LDA relaxations of the phases in our DFT code (94 atoms): 290 s on 8 vCPUs (AMD EPYC 9755).", "LDA single points in our DFT code, with a search for lower electronic states (94 atoms): 196 s on 8 vCPUs (AMD EPYC 9755).", "HSE06 single points in our DFT code, with a search for lower electronic states, 2 runs (94 atoms): 14 to 72 s each on one H100."]}